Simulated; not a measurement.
{"property": "capture of carriers at a defect's level", "host": "α-quartz SiO₂", "formula": "SiO2", "space_group": "P3_221", "defect": "Sn on a site of Si next to an interstitial Na", "symbol": "Sn_Si–Na_i", "level": "(+1/0)", "series": ["Capture at the levels of Sn_Si–Na_i in α-quartz SiO₂", "Capture at the (+1/0) level of Sn_Si in α-quartz SiO₂, alone and with a neighbouring defect", "Capture at the (+1/0) level of Na_i in α-quartz SiO₂, alone and with a neighbouring defect"], "method": "Every value is calculated by DFT, and not measured, in our plane-wave PAW DFT code. Each is under its method's name: the screened hybrid HSE06; DD-r²SCAN, which is r²SCAN with a share of 1/ε∞ = 0.417 of unscreened exact exchange; the middle-range hybrid HISS; or plain r²SCAN, whose gap is too narrow. The cell has 144 sites, on r²SCAN's lattice, with one mean-value k-point and smooth cutoffs centred on 510 eV (HSE06 and HISS) and 540 eV (DD-r²SCAN and r²SCAN). Each charge's start came from a search of many sites, shapes and spins in r²SCAN and HSE06, on an earlier build. HSE06 relaxed those starts. To find two states that a downhill path joins, one charge's structure is then given the other charge and relaxed. Each method relaxed both states at those spins, and followed each along the line through the minima, with closed shells kept unpolarised. Lower electronic states were searched for at both minima's structures, and not at the other points. The points take a looser SCF tolerance than the default, which moved a test's energy by under 0.2 meV. Where the carrier leaves its orbital on the defect, the difference of the two curves is extended as a straight line. Levels have Kumagai and Oba's correction (Phys. Rev. B 89, 195205), and count from that method's own band edges. The ions beyond the cell are added, as a second vibration that a point charge displaces, to the relaxation energies, Huang–Rhys factors, light, barriers and cross-sections. Cross-sections follow Alkauskas, Yan and Van de Walle (Phys. Rev. B 90, 075202), on each method's anharmonic curves. All take HSE06's electron–phonon coupling with the bands within 26 meV of the edge, uncorrected for the cell's charge, and a point charge's Sommerfeld factor at HSE06's harmonic mean mass. That analysis is by our own code. There is no spin–orbit coupling, dispersion term, vibrational entropy or narrowing of the gap by vibrations.", "lab_check": {"result": "This kind missed most of the marks that were set before it was compared with measurements. Only its levels passed. The figures are HSE06's, mostly for Si, Ge and GaN, and no gate oxide or silicon nitride was checked.", "levels": "Passed in HSE06 and DD-r²SCAN, and missed in the other two. 55 of 57 were found, and missed by 0.13 eV on average (10% of the gap), and by up to 0.67. DD-r²SCAN's missed by 0.13, HISS's by 0.18 and r²SCAN's by 0.28. Differences within a host missed by 0.14 eV, which is 90% of their mean size, though those over 0.2 eV had the right sign in 93% of pairs. The only three in oxides (Ga₂O₃ and ZnO) were all about 0.4 eV too shallow (34 to 71% of their depth). HSE06's gaps of GaN and AlN are 8% too narrow, and the other hybrids' 5 to 16% too wide. Oxides' gaps may be further off.", "relaxation_energies": "Missed. 20 were too large by 0.17 eV on average (53% of the measured mean), as an offset and not a factor, and the other hybrids' were larger still. In GaN about 0.07 eV of that comes from how the measured ones are defined. Changes within a host were good to 28%, and those over 0.1 eV had the right sign in 96% of pairs. Ten phonon energies were 37% too low, largely as they leave out the ions beyond the cell.", "light": "Missed. All 16 energies were too low, by 0.45 eV on average (17%; DD-r²SCAN's missed by 12% and HISS's by 11%) and by up to 1.3 in ZnO, though changes over 0.2 eV within a host all had the right sign. Ten widths in GaN were within 11% on average, but their order was unreliable.", "cross_sections": "Missed badly. 30 of 44 got a value. The 16 that release under three times their relaxation energy were off by a median factor of 10, and by up to 10⁵. The other 14 were off by a median factor of about 6,000, and by up to 10¹⁰ or more, nearly all too low, as were all 7 at attractive centres.", "barriers": "Missed. The cross-sections' own had a value for only 11, which missed by 0.02 eV on average, or as much as their size. Of the 16 classical barriers on the curves, 8 were under 0.1 eV, and the rest were 0.12 to 2.3 eV. So a high barrier or a small cross-section here doesn't show that the real capture is slow."}, "known_error": "A random sample, of 69 levels of 25 defects, was repeated in HSE06 in a cell about twice as large, at one k-point. In gaps over 2 eV the levels moved by 0.3% of the gap on average, the relaxation energies by 1.5% of their mean and the barriers by 5% of theirs. In narrower gaps those were 1.3%, 7% and 27%, the last mostly in a few cases. Cross-sections typically moved under twofold, but at worst by over 10⁵ (in Ge). By the later, fuller set of those repeats, about one in nine distances between the minima, and one in seven Huang–Rhys factors, moved by 10% or more. Searching 26 crossings in all coordinates changed their barriers by about 20% of their mean, and lowered 5 by over 0.1 eV. In a small cell, VASP's HSE06 repeated 172 sums of the two relaxation energies to 0.3% of their mean in the wider gaps, and to 0.5% in the narrower. In one more it ended in another electronic state, and was 55% higher. A barrier that rests on an extended curve is rough. Searching 61 defects again, with three times the random moves, found a lower state at 7 of their 183 stable charges (4%).", "definitions": "Q is the mass-weighted distance along the straight line from the higher charge's minimum (x = 0) to the lower's (x = 1). A charge's relaxation energy is its energy at the other's structure above its own minimum. Its phonon energy is from the cell's curvature along Q about that minimum, and its Huang–Rhys factor counts the phonons in its relaxation. A barrier on the curves is the least classical energy at which the two states meet, with the carrier at its band's edge. Tunnelling or a crossing off the line can make a real activation energy far lower, and a repulsive centre's field adds to it. Marcus's is (released − λ)²/4λ, for the mean relaxation energy λ, where the two are within twofold. A capture is inverted if it releases more than the final charge's relaxation energy. Light's energies are vertical ones, between the level and that band's edge. They're given where they lie in the gap and both charges keep the carrier on the defect, and don't show that it glows. A width is at half height, for a Gaussian. It takes one vibration along the line for all those in the cell, and so is narrower than they would give wherever soft and stiff ones both take part. A cross-section is for direct capture by many phonons alone, into one final structure, and is the coefficient over √(3kT/m), with the density-of-states mass. It leaves out capture through excited or hydrogen-like states, other vibrations, Auger capture and light, so a real one can be far larger. The carrier is taken to be in its band, though many oxides trap holes by themselves. A host's atom between the sites, with an empty site beside it, has sometimes just swung aside by about 1 Å, with its bonds whole. A small v is a vacancy.", "notes_with_values_in_HSE06_unless_they_name_another_method": ["Some of these results are doubtful; see the notes after them."], "band_gap_eV": {"HSE06": 7.82, "DD-r²SCAN": 10.58, "HISS": 8.97, "r²SCAN": 6.61}, "level_above_valence_band_eV": {"HSE06": 4.93, "DD-r²SCAN": 6.66, "HISS": 5.77, "r²SCAN": 3.92}, "distance_between_the_minima_u½Å": {"HSE06": 14.19, "DD-r²SCAN": 14.47, "HISS": 14.43, "r²SCAN": 14.09}, "longest_move_of_an_atom_Å": {"HSE06": 1.47, "DD-r²SCAN": 1.49, "HISS": 1.47, "r²SCAN": 1.45}, "part_of_each_relaxation_energy_from_ions_beyond_the_cell_eV": 0.33, "states": [{"charge": 1, "net_spin_μB": 0, "structure_in_HSE06": "One Sn lies on a 4-fold site of Si, with 4 O at 1.90 to 1.93 Å. One Na lies between the sites, with 6 O at 2.19 to 2.46 Å and 1 Si at 2.78 Å. Those two atoms are 3.48 Å apart.", "relaxation_energy_eV": {"HSE06": 2.4, "DD-r²SCAN": 2.62, "HISS": 2.6, "r²SCAN": 2.28}, "phonon_energy_meV": {"HSE06": 17, "DD-r²SCAN": 17, "HISS": 17, "r²SCAN": 17}, "Huang_Rhys_factor": {"HSE06": 130.0, "DD-r²SCAN": 130.0, "HISS": 130.0, "r²SCAN": 120.0}}, {"charge": 0, "net_spin_μB": 1, "structure_in_HSE06": "One Sn lies 0.74 Å from a 4-fold site of Si, with 4 O at 1.99 to 2.05 Å. One Na lies between the sites, with 6 O at 2.19 to 2.42 Å and 1 Si at 2.77 Å. Those two atoms are 2.89 Å apart.", "relaxation_energy_eV": {"HSE06": 1.8, "DD-r²SCAN": 2.18, "HISS": 2.07, "r²SCAN": 1.74}, "phonon_energy_meV": {"HSE06": 19, "DD-r²SCAN": 19, "HISS": 19, "r²SCAN": 19}, "Huang_Rhys_factor": {"HSE06": 81.0, "DD-r²SCAN": 98.0, "HISS": 94.0, "r²SCAN": 78.0}}], "electron_capture": {"reaction": "Sn_Si–Na_i(+1) + e⁻ → Sn_Si–Na_i(0)", "centre": "attractive", "energy_released_eV": {"HSE06": 2.89, "DD-r²SCAN": 3.92, "HISS": 3.2, "r²SCAN": 2.68}, "barrier_on_the_curves_eV": {"HSE06": "not found, as the level stops moving", "DD-r²SCAN": "not found, as the level stops moving", "HISS": "not found, as the level stops moving", "r²SCAN": "not found, as the level stops moving"}, "Marcus's_barrier_eV": {"HSE06": 0.07, "DD-r²SCAN": 0.24, "HISS": 0.08, "r²SCAN": 0.06}, "emitted_light_eV": {"HSE06": 1.09, "DD-r²SCAN": 1.74, "HISS": 1.13, "r²SCAN": 0.95}, "absorbed_light_that_frees_the_carrier_eV": {"HSE06": 5.29, "DD-r²SCAN": 6.54, "HISS": 5.8, "r²SCAN": 4.96}, "no_cross_section": "The curves give none."}, "hole_capture": {"reaction": "Sn_Si–Na_i(0) + h⁺ → Sn_Si–Na_i(+1)", "centre": "neutral", "energy_released_eV": {"HSE06": 4.93, "DD-r²SCAN": 6.66, "HISS": 5.77, "r²SCAN": 3.92}, "barrier_on_the_curves_eV": {"DD-r²SCAN": "over 2.5", "HISS": "over 2.5"}, "Marcus's_barrier_eV": {"HSE06": 0.95, "DD-r²SCAN": 1.89, "HISS": 1.26, "r²SCAN": 0.46}, "emitted_light_eV": {"HSE06": 2.53, "DD-r²SCAN": 4.04, "HISS": 3.17, "r²SCAN": 1.64}, "its_width_at_0_K_eV": {"HSE06": 0.54, "DD-r²SCAN": 0.56, "HISS": 0.55, "r²SCAN": 0.53}, "absorbed_light_that_frees_the_carrier_eV": {"HSE06": 6.73, "DD-r²SCAN": 8.84, "HISS": 7.84, "r²SCAN": 5.66}, "direct_multiphonon_cross_section_at_300_K_cm²": {"HSE06": "under 1e-24", "DD-r²SCAN": "under 1e-24", "HISS": "under 1e-24", "r²SCAN": 1.6e-22}, "in_HSE06": {"coupling_eV_per_u½Å": 0.0037, "coupling_taken_at": "Sn_Si–Na_i(0)", "Sommerfeld_factor_at_300_K": 1.0}}, "agreement_between_methods": {"the_level_lies": {"in the gap's upper half": "HSE06, DD-r²SCAN, HISS and r²SCAN"}, "the_electron's_capture_is": {"inverted": "HSE06, DD-r²SCAN, HISS and r²SCAN"}, "the_hole's_capture_is": {"inverted": "HSE06, DD-r²SCAN, HISS and r²SCAN"}, "range_of_λ_among_the_hybrids_as_percent_of_its_mean": 13}, "atoms_in_HSE06": {"orbital_that_takes_the_carrier": "By Löwdin's projections at x = 0.5 and one k-point, which can make like atoms differ, it has 53% on Sn1 (mostly s), 13% on O1 (mostly p) and 11% on O3 (mostly p), and 1% on the half of the atoms that is furthest from the defect.", "bonds_and_near_distances_that_change_most_Å_from_+1_to_0": ["O2–Na1 3.739 → 2.343", "Na1–O6 2.329 → 3.544", "O7–Na1 2.463 → 3.635", "O3–Na1 3.494 → 2.424", "O5–Na1 2.221 → 2.421", "O4–Na1 2.375 → 2.193"], "columns": "atom | place at x = 0, in Å from the defect's middle | move to x = 1, in Å | moments at x = 0 and 1, in μB | Bader charges likewise", "nearest_atoms": ["Sn1 | -0.52 -0.92 1.38 | -0.43 -0.64 0.03 | 0.00 0.50 | 2.61 2.00", "Na1 | 0.52 0.92 -1.38 | 0.04 -0.44 1.40 | 0.00 0.00 | 0.88 0.88", "O1 | -1.59 -1.59 2.79 | -0.06 0.18 0.48 | 0.00 0.16 | -1.46 -1.48", "O2 | 1.26 -0.56 1.97 | -0.40 -0.24 -0.01 | 0.00 0.02 | -1.47 -1.55", "O3 | -0.46 -2.17 -0.07 | 0.37 0.35 -0.36 | 0.00 0.16 | -1.49 -1.51", "O4 | -1.02 0.67 0.41 | -0.47 -0.37 0.38 | 0.00 0.02 | -1.50 -1.55", "O5 | -1.46 1.85 -1.79 | 0.43 -0.15 0.44 | 0.00 0.00 | -1.68 -1.68", "O6 | 0.72 2.74 -2.82 | 0.23 0.08 0.20 | 0.00 0.00 | -1.68 -1.68", "O7 | 0.89 -0.69 -3.20 | 0.08 -0.09 -0.16 | 0.00 0.00 | -1.68 -1.68"]}, "curves_in_HSE06": {"columns": "x | Q in u½Å | the cell's energy in eV above its own minimum, of Sn_Si–Na_i(+1) | of Sn_Si–Na_i(0). Brackets mark a point that the curve leaves out, as one charge's electrons are changing their state there or before it, and a dash one that wasn't obtained.", "points": ["-0.48 | -6.87 | 2.635 | 3.495", "-0.37 | -5.32 | 1.432 | 2.490", "-0.26 | -3.73 | 0.633 | 1.867", "-0.16 | -2.28 | 0.213 | 1.573", "0.00 | 0.00 | 0.000 | 1.466", "0.10 | 1.42 | 0.059 | 1.507", "0.20 | 2.84 | 0.200 | 1.545", "0.30 | 4.26 | 0.380 | 1.518", "0.40 | 5.68 | 0.567 | 1.393", "0.50 | 7.09 | 0.747 | 1.171", "0.60 | 8.51 | 0.925 | 0.881", "0.70 | 9.93 | 1.119 | 0.567", "0.80 | 11.35 | 1.355 | 0.283", "0.90 | 12.77 | 1.663 | 0.078", "1.00 | 14.19 | 2.071 | 0.000", "1.14 | 16.14 | 2.845 | 0.177", "1.25 | 17.71 | 3.708 | 0.631", "1.36 | 19.28 | 4.853 | 1.438", "1.46 | 20.77 | 6.326 | 2.653"]}, "host_crystal": {"primitive_cell_Å": ["4.9192 0.0000 0.0000", "-2.4596 4.2602 0.0000", "0.0000 0.0000 5.4160"], "supercell_matrix": [[-2, 1, 0], [-2, -3, 0], [2, 1, 2]], "nearest_image_Å": 13, "means_over_directions_in_r²SCAN": {"optical_permittivity": 2.4, "static_permittivity": 4.5, "mean_longitudinal_optical_phonon_meV": 124}, "masses_of_one_band_and_valley_in_HSE06": {"electron": {"density_of_states": 0.49, "harmonic_mean": 0.49}, "hole": {"density_of_states": 4.2, "harmonic_mean": 3.0}}}, "notes_on_the_results": {"notes_with_values_in_HSE06_unless_they_name_another_method": ["In HSE06, DD-r²SCAN, HISS and r²SCAN the level stops moving along the line before it reaches the conduction band. An excited state, which an extended curve may follow, or other motions could still take it there, so this doesn't show that electrons are captured slowly.", "In HSE06, DD-r²SCAN, HISS and r²SCAN an atom moves by over 0.6 Å, so one straight vibration describes the change only roughly.", "A level that involves a strongly relaxed state can depend on the cell. "]}, "run_times": ["HSE06 relaxation and search for lower electronic states in our DFT code, 3 runs (145 atoms): 17 to 25 s each on one H100.", "HSE06 in our DFT code: both charges' relaxations, the points of both curves, and the searches for lower electronic states (145 atoms): 181 s on one H100.", "HSE06 relaxation of the perfect supercell, and band edges in the primitive cell, in our DFT code (144 atoms): 15 s on one H200.", "HSE06 electron–phonon couplings with the band edges in our DFT code (145 atoms): 73 s on one H100.", "DD-r²SCAN in our DFT code: both charges' relaxations, the points of both curves, and the searches for lower electronic states (145 atoms): 230 s on one H100.", "DD-r²SCAN relaxation of the perfect supercell, and band edges in the primitive cell, in our DFT code (144 atoms): 14 s on one H200.", "HISS in our DFT code: both charges' relaxations, the points of both curves, and the searches for lower electronic states (145 atoms): 321 s on one H100.", "HISS relaxation of the perfect supercell, and band edges in the primitive cell, in our DFT code (144 atoms): 24 s on one H200.", "r²SCAN in our DFT code: both charges' relaxations, the points of both curves, and the searches for lower electronic states (145 atoms): 726 s on 32 vCPUs (AMD EPYC 9755).", "r²SCAN relaxation of the perfect supercell, and band edges in the primitive cell, in our DFT code (144 atoms): 10 s on 32 vCPUs (AMD EPYC)."]}